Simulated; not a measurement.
{"formula": "Ca8Sb5P", "space_group": "I-4", "property": "orbital make-up of the electronic states", "method": {"name": "r²SCAN+rVV10, with Löwdin's projections of the states", "program": "our DFT code", "known_error": "In our tests on 61 crystals, our DFT code and VASP agreed within 0.05 eV on a centre and 1 point on a share nine times in ten, but another choice of orbitals often changes a share by 10 to 60% of itself, and typically moves a centre by 0.1 eV, or by 0.3 for an early metal's d and 0.7 for a metal's p."}, "notes": ["Our DFT code projects the states on free atoms' orbitals, made orthogonal by Löwdin's method, and our own script averages over energy, so counts and shares are approximate.", "A shell's centre is the mean energy of the middle 80% of its filled states, over all its element's atoms, and its marks are the means around their 10% and 90% points. Its count includes its share of the bonds, so a formally empty shell has one too.", "Energies are from the Fermi level, and states are counted down to −17 eV. A shell may have gaps between its marks, so its centre is a mean and needn't be a level. Weight in a distant band can pull a mark far out, and the centre too.", "Densities of states are of both spins, and are converged to about 5%, except beside narrow peaks and in dips. Those at the Fermi level are averaged over about 0.1 eV, so beside a steep edge they take in its tail.", "The rest of the states lies in shells that aren't named, such as most elements' outer s, or in no orbital, as between the atoms. Most metals' empty p shells aren't projected on, so their neighbours' counts and shares take in part of that weight.", "The empty d shell of Ca is projected on for the shares, and not for the counts.", "The d shell of Ca is wide enough to take in part of the neighbours' states, so its weight at the Fermi level can be too high.", "These states are calculated without spin–orbit coupling, which would split Sb 5p."], "structure": {"cell": {"a": 9.272, "c": 9.381}, "sites": [["Ca", "8g", 0.0699, 0.1931, 0.3012], ["Ca", "8g", 0.0741, 0.3292, 0.9579], ["Sb", "2a", 0, 0, 0], ["Sb", "8g", 0.122, 0.2516, 0.6296], ["P", "2c", 0, 0.5, 0.25]], "relaxed_in": "r²SCAN+rVV10", "starting_structure": "a calculated one from the Alexandria database"}, "values": {"filled_shells": {"Sb 5s": {"electrons_per_atom": 1.8, "centre_eV": -8.3, "lower_mark_eV": -8.7, "upper_mark_eV": -7.2}, "Sb 5p": {"electrons_per_atom": 4.7, "centre_eV": -1.36, "lower_mark_eV": -2.7, "upper_mark_eV": -0.3}, "P 3p": {"electrons_per_atom": 4.9, "centre_eV": -1.34, "lower_mark_eV": -2.5, "upper_mark_eV": -0.5}}, "states_at_the_fermi_level_per_eV_per_atom": 0.64, "mean_states_per_eV_per_atom_in_ranges_from_the_fermi_level": {"−1.5 to 0 eV": 0.91, "−0.3 to 0 eV": 0.63, "0 to 0.3 eV": 0.4, "0 to 1.5 eV": 0.096}, "shares_at_the_fermi_level_percent": {"Sb 5p": 68, "Ca 3d": 24, "P 3p": 4, "the rest": 3}, "states_at_the_fermi_level_per_eV_per_atom_of_its_element": {"Ca 3d": 0.27, "Sb 5s": 0.007, "Sb 5p": 1.23, "P 3p": 0.38}}, "ground_state": {"method": "r²SCAN+rVV10", "program": "our DFT code", "energy_above_hull_meV_per_atom": 47, "magnetic_order": "none"}, "notes_on_the_results": {"notes": ["Within 1.5 eV of the Fermi level the density of states, per eV and atom and averaged over about 0.1 eV, is highest (1.23) at −1.40 eV. It stays above half of that from −1.73 to −1.18 eV, which reaches beyond those 1.5 eV. Within 1.5 eV of the Fermi level it is lowest (0.000) at +1.35 eV.", "The remaining notes are on the crystal's structure and ground state.", "The ground state's Fermi level lies about 0.7 eV below a gap of about 1.4 eV, with 2 holes between them for every 14 atoms."]}, "run_times": {"this_property": ["Our DFT code, r²SCAN+rVV10 single point with density of states, 2 runs (14 atoms, 6×6×6 k-mesh, 10×10×10 k-mesh for the density of states): 75 s to 2.2 min each on 16 vCPUs (AMD EPYC).", "Of these, the runs added for the analysis of the shells (methods run: r²SCAN+rVV10) used 20 vCPU-minutes.", "Of these, the runs added for the analysis of the Fermi level (methods run: r²SCAN+rVV10) used 35 vCPU-minutes.", "A calculation may also rest on runs that weren't added for it."]}}